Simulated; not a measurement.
{"formula": "C24H32N6O2S4", "space_group": "P-1", "property": "Bader charges", "method": {"name": "r²SCAN+rVV10, with Bader's analysis of the density", "program": "our DFT code", "known_error": "In our tests on over 100 crystals, our DFT code's and VASP's mean charges of an element differed by 0.01 e in the median, and by about 0.3 e at most, in perchlorates, where our DFT code's match a calculation with all the electrons."}, "notes": ["Sites are numbered by element in the order of the structure's list, and are given only where an element's atoms differ by 0.05 e or more.", "A Bader charge is not an oxidation state: in a salt it's usually smaller, and in an alloy it also counts how the atoms share the space.", "Our own script averages the atoms' charges, and gives any maximum of the density on a bond between two like atoms of a non-metal or metalloid to those atoms.", "The remaining notes are on the crystal's structure and ground state.", "In a crystal of molecules, the gap in r²SCAN+rVV10 was typically 35 to 45% narrower than by G₀W₀ in our tests."], "caution": "The crystal's structure or ground state is in some doubt; see the notes after the results.", "values": {"mean_charges_e": {"C": 0.21, "H": 0.09, "O": -1.26, "N": -0.98, "S": 0.11}, "charges_of_unlike_sites_e": {"C1": -0.05, "C2": -0.05, "C3": 0.64, "C4": -0.09, "C5": -0.02, "C6": -0.04, "C7": 0.32, "C8": -0.05, "C9": -0.04, "C10": 0.34, "C11": 1.52, "C12": 0.06, "H1": 0.05, "H2": 0.04, "H3": 0.08, "H4": 0.13, "H5": 0.05, "H6": 0.04, "H7": 0.08, "H8": 0.05, "H9": 0.04, "H10": 0.03, "H11": 0.08, "H12": 0.06, "H13": 0.53, "H14": 0.05, "H15": 0.06, "H16": 0.06, "N1": -0.76, "N2": -1.31, "N3": -0.87, "S1": 0.06, "S2": 0.16}, "mean_basin_volumes_Å3": {"C": 10.0, "H": 6.2, "O": 17.0, "N": 13.0, "S": 29.2}}, "structure": {"cell": {"a": 6.011, "b": 9.668, "c": 11.893, "alpha": 97.26, "beta": 93.49, "gamma": 98.08}, "sites": [["C", "2i", 0.0967, 0.2399, 0.1449], ["C", "2i", 0.119, 0.3622, 0.0937], ["C", "2i", 0.0926, 0.0553, 0.5145], ["C", "2i", 0.1762, 0.9941, 0.1585], ["C", "2i", 0.188, 0.1225, 0.0989], ["C", "2i", 0.2332, 0.3685, -0.0041], ["C", "2i", 0.2293, 0.6576, 0.592], ["C", "2i", 0.2974, 0.1288, -0.001], ["C", "2i", 0.3205, 0.251, 0.9477], ["C", "2i", 0.3589, 0.5413, 0.7524], ["C", "2i", 0.3902, 0.3984, 0.3904], ["C", "2i", 0.4005, 0.8631, 0.3162], ["H", "2i", -0.0524, 0.5458, 0.8687], ["H", "2i", -0.0096, 0.765, 0.778], ["H", "2i", 0.0263, 0.9789, 0.2054], ["H", "2i", 0.0934, 0.1529, 0.4776], ["H", "2i", 0.0731, 0.5848, 0.5914], ["H", "2i", 0.2084, 0.7624, 0.6327], ["H", "2i", 0.1814, 0.898, 0.1003], ["H", "2i", 0.2544, 0.4652, 0.9581], ["H", "2i", 0.21, 0.4604, 0.7337], ["H", "2i", 0.3274, 0.6218, 0.8206], ["H", "2i", 0.2664, 0.6654, 0.5044], ["H", "2i", 0.2772, 0.4515, 0.3402], ["H", "2i", 0.4241, 0.2327, 0.5672], ["H", "2i", 0.3612, 0.0365, -0.0404], ["H", "2i", 0.4063, 0.2541, 0.8703], ["H", "2i", 0.5009, 0.4923, 0.7808], ["O", "2i", 0.3307, 0.3496, 0.477], ["N", "2i", 0.2552, 0.0359, 0.5847], ["N", "2i", 0.4095, 0.604, 0.6511], ["N", "2i", 0.4256, 0.1446, 0.6087], ["S", "2i", 0.1898, 0.7302, 0.2829], ["S", "2i", 0.4245, 0.0233, 0.2598]], "relaxed_in": "r²SCAN+rVV10", "starting_structure": "a measured one from the Crystallography Open Database"}, "ground_state": {"method": "r²SCAN+rVV10", "program": "our DFT code", "energy_above_hull_meV_per_atom": 210, "magnetic_order": "none"}, "notes_on_the_results": {"notes": ["The remaining notes are on the crystal's structure and ground state.", "The crystal's relaxation moved far from the starting structure.", "Its volume ends 8% smaller and its cell's b ends 6% shorter than in the measured structure from which it began. The calculation leaves out thermal and zero-point expansion."]}, "run_times": {"this_property": ["Our DFT code, r²SCAN+rVV10 single point with Bader charges (68 atoms, 72 k-points): 42 s on 16 vCPUs (AMD EPYC)."]}}